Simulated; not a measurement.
{"formula": "Na2S2", "space_group": "P6_3/mmc", "property": "relaxed structure and ground state", "method": {"name": "revPBE", "program": "dft", "in_general": "The crystal is relaxed with density functional theory in a plane-wave PAW code, using revPBE, a GGA functional, with spin. DFT starts from a learned potential's guess (PET-MAD or PET-OMat) where that lies near the starting structure, and from the starting structure too where the guess goes far. A few collinear magnetic orders are tried wherever a moment survives, and the relaxation keeps the starting symmetry unless such an order lowers it. All this is at 0 K, for perfectly ordered crystals, without zero-point energy, spin–orbit coupling, a Hubbard U or long-range dispersion forces.", "caveats": ["This is β-Na₂S₂, one of its two hexagonal forms."]}, "notes": ["Its formula, as written here, counts as 2 formula units."], "structure": {"cell": {"a": 4.59, "c": 10.538}, "sites": [["Na", "2a", 0, 0, 0], ["Na", "2c", "1/3", "2/3", 0.25], ["S", "4f", "1/3", "2/3", 0.6466]], "relaxed_in": "revPBE", "starting_structure": "a calculated one from the Materials Project", "before_relaxation": {"space_group": "P6_3/mmc", "cell": {"a": 4.452, "c": 10.176}, "sites": [["Na", "2a", 0, 0, 0], ["Na", "2c", "1/3", "2/3", 0.25], ["S", "4f", "1/3", "2/3", 0.6442]]}}, "values": {"volume_Å3_per_atom": 24.03, "density_g_per_cm3": 1.9, "formation_energy_eV_per_atom": -0.805, "band_gap_eV": 1.28, "least_direct_gap_eV": 1.28, "magnetic_order": "none"}, "notes_on_the_results": {"notes": ["Relaxed Na₂S₂ (its formula unit is taken as NaS): space group P6_3/mmc, 8 atoms in the primitive cell, 24.03 Å³ per atom, 1.90 g/cm³", "Neighbours: Na1 has 6 S at 3.07 Å [NaS₆ octahedron, angles 83 to 97°]. Na2 has 6 S at 2.87 Å. S has 1 S at 2.18 Å and 6 Na (3 at 2.87 and 3 at 3.07 Å). The shortest Na–Na distance is 3.74 Å.", "Formation energy: −0.805 eV per atom, from bcc Na (space group Im-3m) and orthorhombic S₈ (space group Fddd).", "Magnetism: no moments survive from a start with parallel spins.", "Band gap (revPBE): 1.28 eV, direct, at Γ."]}, "run_times": {"this_calculation": ["revPBE single point, 2 runs (8 atoms): 3 s (256 k-points) and 11 s (75 k-points, spin-polarised) on 4 vCPUs.", "revPBE relaxation (8 atoms, 75 k-points, 6 steps): 4 s on 4 vCPUs (AMD EPYC).", "revPBE single point with band energies, 2 runs (8 atoms, 75 k-points): 3 s (bands at 45 k-points) and 8 s (bands at 3 k-points) on 4 vCPUs.", "Together these used 1.9 vCPU-minutes."]}}